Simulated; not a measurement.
{"formula": "MgSnF4", "space_group": "C2", "property": "refractive index and optical absorption", "method": {"name": "r²SCAN+rVV10 by independent particles, moved to HSE06's gap, without excitons, local fields, phonons or spin–orbit coupling", "program": "dft", "known_error": "In our tests on 54 crystals with direct gaps over 1.2 eV, it missed the refractive index measured below the gap by 3% on average, while Abbe numbers were about a quarter too high, and absorption near the edge was often only half the measured."}, "notes": ["Local fields would lower the index and the absorption most for light polarised perpendicular to its layers. In our tests on four layered semiconductors, that index less the one within the layers was 0.2 to 0.6 too high, so a large birefringence may be half the real one, and a small one many times too small or of the wrong sign.", "The onsets rest on HSE06's gap, which is too narrow in such halides, and leave out excitons, which lower a real edge and so take back part of that error. In our tests on five, that gap lay from 1.5 eV under the measured edge of absorption to 0.3 above it.", "The remaining notes are on the crystal's structure and ground state.", "The gap of a halide in r²SCAN+rVV10 is typically 25 to 35% too narrow, by our tests."], "caution": "The crystal's structure or ground state is in some doubt; see the notes after the results.", "structure": {"cell": {"a": 13.095, "b": 5.43, "c": 4.891, "beta": 108.88}, "sites": [["Mg", "2a", 0, 0, 0], ["Mg", "2b", 0, 0.4643, 0.5], ["Sn", "4c", 0.2081, 0.8578, 0.7336], ["F", "4c", 0.0532, 0.7401, 0.7919], ["F", "4c", 0.0644, 0.2241, 0.795], ["F", "4c", 0.1385, 0.0166, 0.327], ["F", "4c", 0.1497, 0.538, 0.476]], "relaxed_in": "r²SCAN+rVV10", "starting_structure": "a calculated one from the Materials Project"}, "values": {"refractive_index_at_long_wavelengths": 1.72, "electronic_permittivity": 2.94, "refractive_index_at_589_nm": 1.76, "refractive_index_at_589_nm_by_polarisation": {"nearly perpendicular to the bc plane": 1.68, "at 6° from c": 1.74, "along b": 1.86}, "birefringence_at_long_wavelengths": 0.139, "birefringence_at_589_nm": 0.182, "abbe_number": 21, "onset_of_direct_absorption_at_1_per_μm_eV": 4.49, "onset_above_band_gap_eV": 0.04, "onset_of_direct_absorption_at_10_per_μm_eV": 4.54, "direct_absorption_at_589_nm_per_μm": 0, "efficiency_of_an_ideal_solar_cell_0.5_μm_thick_by_direct_absorption_percent": 0.0}, "ground_state": {"method": "r²SCAN+rVV10", "program": "dft", "energy_above_hull_meV_per_atom": 45, "magnetic_order": "none"}, "notes_on_the_results": {"notes": ["Every transition is moved up by 0.65 eV, which makes the least direct gap 4.49 eV, as in HSE06. The band gap in HSE06 is 4.45 eV, and without phonons nothing is absorbed between the two.", "The transition across r²SCAN+rVV10's least direct gap, at Γ, is allowed: its Kane energy 2|p|²/m is 3.46 eV, as a mean over polarisations.", "Some polarisation reaches 1 per μm at 4.49 eV, and at 5.52 eV all of them do, a spread of 1.03 eV. The first polarisation lies along b and the last nearly perpendicular to the bc plane, 90° apart.", "Up to 11 eV, the mean ε₂, smoothed by 0.1 eV, has peaks of 4.1 at 5.0 eV, 2.3 at 6.7 eV, 3.6 at 7.7 eV and 1.8 at 9.4 eV.", "The remaining notes are on the crystal's structure and ground state.", "Another structure of this formula, one from Alexandria in space group P-1, lies 23 meV per atom below the crystal."]}, "run_times": {"this_property": ["HSE06 single point with band energies (12 atoms, 32 k-points, bands at 2 k-points): 11 s on 16 vCPUs (AMD EPYC 9R45).", "r²SCAN+rVV10 single point with independent-particle optics (12 atoms, 100 k-points, 88 bands, k·p interpolation between the k-points): 80 s on 4 vCPUs (Intel Xeon).", "r²SCAN+rVV10 single point with independent-particle optics (12 atoms, 100 k-points, 1 k-point for the optics, 22 empty bands): 69 s on 4 vCPUs (Intel Xeon).", "Together these used 13 vCPU-minutes."]}}